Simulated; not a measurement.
{"formula": "CaZnIn3", "space_group": "I4mm", "property": "relaxed structure and formation energy", "method": {"name": "r²SCAN", "program": "dft", "known_error": "On alloys and other crystals with few anions or none in our tests, it missed measured formation enthalpies by 0.05 eV per atom and volumes by 1.5% on average. Its competing phases and elements may have used any of our builds. Put on one zero, their energies agreed within 0.13 meV per atom in nine of ten, but about one magnetic run in fifty ended in another state."}, "notes": ["A learned potential took the relaxation's first steps, and DFT finished it. No distortion of lower symmetry was looked for, except any that an order of spins or orbitals brings, so the crystal may be unstable against one.", "The hull is built from a list of measured and predicted phases of these elements, in the same method. Most of those were relaxed by a learned potential and then loosely by DFT, which in a few left the potential's cell as it was.", "The states at the Fermi level are averaged over about 0.1 eV.", "A label such as In1 counts that element's sites, in the structure's order.", "The formation energy is relative to fcc Ca, hcp Zn and tetragonal In.", "Our list of phases has no other structure of this formula, so none was compared."], "values": {"formation_energy_eV_per_atom": -0.345, "energy_above_hull_meV_per_atom": 26, "cohesive_energy_eV_per_atom": 2.49, "band_gap_eV": 0.0, "states_at_fermi_level_per_eV_per_atom": 0.18, "unenhanced_sommerfeld_coefficient_mJ_per_K2_per_mol_of_atoms": 0.43, "density_g_per_cm3": 6.04, "volume_Å3_per_atom": 24.74, "magnetic_order": "none", "dimensions_of_bonding": 3, "is_polar": true, "nearest_neighbours_Å": {"Zn–In": 2.57, "Ca–Zn": 3.43}, "neighbours": {"Ca": "4 Zn at 3.43 Å and 12 In (4 at 3.46, 4 at 3.61 and 4 at 3.96 Å)", "Zn": "5 In (1 at 2.57 and 4 at 2.75 Å) and 4 Ca at 3.43 Å", "In1": "1 Zn at 2.57 Å, 4 In at 2.97 Å and 4 Ca at 3.46 Å", "In2": "2 Zn at 2.75 Å, 6 In (2 at 2.97 and 4 at 3.19 Å) and 4 Ca (2 at 3.61 and 2 at 3.96 Å)"}, "lowest_mixture_of_other_formulas": [{"formula": "CaIn2", "space_group": "P6_3/mmc", "share_of_atoms": 0.553, "formation_energy_eV_per_atom": -0.594, "structure_is_from": "the Materials Project"}, {"formula": "In", "share_of_atoms": 0.231}, {"formula": "Ca4Zn51", "space_group": "R-3", "share_of_atoms": 0.216, "formation_energy_eV_per_atom": -0.196, "structure_is_from": "the Materials Project"}], "energy_above_that_mixture_meV_per_atom": 26}, "structure": {"cell": {"a": 4.515, "c": 12.136}, "sites": [["Ca", "2a", 0, 0, 0], ["Zn", "2a", 0, 0, 0.3977], ["In", "2a", 0, 0, 0.6094], ["In", "4b", 0, 0.5, 0.2678]], "relaxed_in": "r²SCAN", "before_relaxation": {"source": "a guess, made by putting other elements into another crystal's structure, and relaxing or resizing it with learned potentials", "space_group": "I4mm", "cell": {"a": 4.537, "c": 12.057}, "sites": [["Ca", "2a", 0, 0, 0], ["Zn", "2a", 0, 0, 0.3946], ["In", "2a", 0, 0, 0.6069], ["In", "4b", 0, 0.5, 0.2658]]}}, "notes_on_the_results": {"notes": ["The relaxed crystal is itself among the listed phases, one built by analogy with a form of SrZnIn₃.", "No moments survive from a start with parallel spins."]}, "run_times": {"relaxation_and_ground_state": ["The learned potential PET-MAD, first guess at the structure, which DFT may not use (5 atoms): 12 s on 4 vCPUs (AMD EPYC).", "r²SCAN single point, 4 runs (5 atoms): from 5 s (75 k-points, spin-polarised) to 11 s (243 k-points, spin-polarised, light settings) on 4 vCPUs (AMD EPYC), summing to 28 s.", "r²SCAN relaxation (5 atoms, 288 k-points, 4 steps): 7 s on 4 vCPUs (AMD EPYC).", "r²SCAN relaxation (5 atoms, 800 k-points, 5 steps): 9 s on 16 vCPUs (Intel Xeon).", "r²SCAN single point with band energies (5 atoms, 400 k-points, bands at 172 k-points): 10 s on 4 vCPUs (AMD EPYC).", "Together these used 6.2 vCPU-minutes."]}}